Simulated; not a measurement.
{"formula": "BiTiNbO6", "space_group": "P1", "property": "electric field gradients and quadrupole couplings", "method": {"name": "r²SCAN", "program": "dft", "known_error": "In our tests on 74 crystals, 83 quadrupole couplings of various elements lay typically 10% from the measured ones, and within 25% four times in five, though small ones can be far off."}, "notes": ["The gradients are for atoms at rest. Vzz is the tensor's principal value of largest size. A coupling is the size of eQVzz/h, for the isotope's tabulated quadrupole moment Q (Stone, IAEA, INDC(NDS)-0833, 2021, and for Bi arXiv:2503.19488). A site's number counts its element's sites in the structure's order. The gradients are calculated with harder PAW data than usual, which can change the gradients at elements other than Bi by about a tenth.", "Spin–orbit coupling is left out, which can move the gradients at and beside Bi. In our tests it moved some heavy elements' by next to nothing, and Bi's in Bi₂Se₃ by over half.", "The remaining notes are on the crystal's structure and ground state.", "With spin–orbit coupling a gap in r²SCAN is usually too narrow, so it needn't be nearer the real one than the gap without."], "caution": "Some of these results are doubtful; see the notes after them.", "values": {"sites": {"Bi1": {"Vzz_1e21_V_per_m2": -7.3, "asymmetry": 0.71, "Vzz_axis": "along c", "isotope": "209Bi", "quadrupole_coupling_size_MHz": 74.5, "highest_NQR_line_MHz": 11.9}, "Bi2": {"Vzz_1e21_V_per_m2": -19.6, "asymmetry": 0.61, "Vzz_axis": "at 35° to its shortest bond (to O)", "isotope": "209Bi", "quadrupole_coupling_size_MHz": 200, "highest_NQR_line_MHz": 32.4}, "Ti1": {"Vzz_1e21_V_per_m2": -2.4, "asymmetry": 0.73, "isotope": "49Ti", "quadrupole_coupling_size_MHz": 14.3, "highest_NQR_line_MHz": 2.9}, "Ti2": {"Vzz_1e21_V_per_m2": 2.31, "asymmetry": 0.31, "isotope": "49Ti", "quadrupole_coupling_size_MHz": 13.8, "highest_NQR_line_MHz": 2.93}, "Nb1": {"Vzz_1e21_V_per_m2": 3.48, "asymmetry": 0.83, "isotope": "93Nb", "quadrupole_coupling_size_MHz": 27.0, "highest_NQR_line_MHz": 4.24}, "Nb2": {"Vzz_1e21_V_per_m2": 3.06, "asymmetry": 0.52, "isotope": "93Nb", "quadrupole_coupling_size_MHz": 23.7, "highest_NQR_line_MHz": 3.86}, "O1": {"Vzz_1e21_V_per_m2": 3.23, "asymmetry": 0.53, "isotope": "17O", "quadrupole_coupling_size_MHz": 2.0, "highest_NQR_line_MHz": 0.572}, "O2": {"Vzz_1e21_V_per_m2": 1.93, "asymmetry": 0.98, "isotope": "17O", "quadrupole_coupling_size_MHz": 1.19, "highest_NQR_line_MHz": 0.317}, "O3": {"Vzz_1e21_V_per_m2": 1.96, "asymmetry": 0.67, "isotope": "17O", "quadrupole_coupling_size_MHz": 1.21, "highest_NQR_line_MHz": 0.339}, "O4": {"Vzz_1e21_V_per_m2": 2.44, "asymmetry": 0.54, "isotope": "17O", "quadrupole_coupling_size_MHz": 1.51, "highest_NQR_line_MHz": 0.431}, "O5": {"Vzz_1e21_V_per_m2": 3.24, "asymmetry": 0.21, "isotope": "17O", "quadrupole_coupling_size_MHz": 2.0, "highest_NQR_line_MHz": 0.596}, "O6": {"Vzz_1e21_V_per_m2": 4.13, "asymmetry": 0.72, "isotope": "17O", "quadrupole_coupling_size_MHz": 2.55, "highest_NQR_line_MHz": 0.708}, "O7": {"Vzz_1e21_V_per_m2": 2.6, "asymmetry": 0.89, "isotope": "17O", "quadrupole_coupling_size_MHz": 1.61, "highest_NQR_line_MHz": 0.434}, "O8": {"Vzz_1e21_V_per_m2": 2.03, "asymmetry": 0.81, "isotope": "17O", "quadrupole_coupling_size_MHz": 1.26, "highest_NQR_line_MHz": 0.343}, "O9": {"Vzz_1e21_V_per_m2": -2.98, "asymmetry": 0.75, "isotope": "17O", "quadrupole_coupling_size_MHz": 1.85, "highest_NQR_line_MHz": 0.509}, "O10": {"Vzz_1e21_V_per_m2": 3.04, "asymmetry": 0.92, "isotope": "17O", "quadrupole_coupling_size_MHz": 1.88, "highest_NQR_line_MHz": 0.505}, "O11": {"Vzz_1e21_V_per_m2": 3.33, "asymmetry": 0.21, "isotope": "17O", "quadrupole_coupling_size_MHz": 2.06, "highest_NQR_line_MHz": 0.613}, "O12": {"Vzz_1e21_V_per_m2": 3.95, "asymmetry": 0.44, "isotope": "17O", "quadrupole_coupling_size_MHz": 2.44, "highest_NQR_line_MHz": 0.708}}}, "structure": {"cell": {"a": 5.286, "b": 6.944, "c": 7.569, "alpha": 67.96, "beta": 69.97, "gamma": 81.75}, "sites": [["Bi", "1a", 0, 0, 0], ["Bi", "1a", 0.4645, 0.9902, 0.5027], ["Ti", "1a", 0.0103, 0.3565, 0.2367], ["Ti", "1a", 0.5243, 0.3655, 0.7208], ["Nb", "1a", 0.4336, 0.5996, 0.2819], ["Nb", "1a", 0.9295, 0.5887, 0.7968], ["O", "1a", 0.0111, 0.849, 0.7804], ["O", "1a", 0.1565, 0.6586, 0.1667], ["O", "1a", 0.1975, 0.3765, 0.9472], ["O", "1a", 0.2458, 0.5778, 0.5661], ["O", "1a", 0.2853, 0.2934, 0.3489], ["O", "1a", 0.4188, 0.1124, 0.739], ["O", "1a", 0.5664, 0.8641, 0.188], ["O", "1a", 0.6477, 0.6586, 0.6898], ["O", "1a", 0.7082, 0.4281, 0.4384], ["O", "1a", 0.7355, 0.5167, 0.0835], ["O", "1a", 0.7966, 0.2865, 0.8293], ["O", "1a", 0.8782, 0.0978, 0.3176]], "relaxed_in": "r²SCAN", "starting_structure": "a calculated one from the Materials Project"}, "ground_state": {"method": "r²SCAN", "program": "dft", "energy_above_hull_meV_per_atom": 10, "magnetic_order": "none"}, "notes_on_the_results": {"notes": ["By Löwdin's projections, Bi1's p orbital along the axis of Vzz holds 0.51 electrons, and the two across it 0.48 each on average; Bi2's p orbital along the axis of Vzz holds 0.54 electrons, and the two across it 0.48 each on average. These counts move charge from anions to cations, so they compare only between sites with like neighbours, and to about 0.03 electron. In our tests an imbalance of under 0.2 electron followed the gradient poorly.", "Where the asymmetry is near 1, Vzz's sign and axis say little.", "The remaining notes are on the crystal's structure and ground state.", "Without spin–orbit coupling, a wide gap in r²SCAN of an oxide of Bi is typically within about 10% of the measured edge of absorption."]}, "run_times": {"this_property": ["r²SCAN single point with electric field gradients (18 atoms, 175 k-points, 800 eV cutoff): 65 s on 16 vCPUs (AMD EPYC).", "r²SCAN single point (18 atoms, 175 k-points): 29 s on 16 vCPUs (AMD EPYC).", "Together these used 25 vCPU-minutes."]}}